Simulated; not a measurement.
{"formula": "RbCaScF6", "space_group": "Imma", "property": "relaxed structure and formation energy", "method": {"name": "r²SCAN", "program": "dft", "known_error": "On oxides and halides in our tests, it missed measured formation enthalpies by 0.07 eV per atom and volumes by 1% on average. Its competing phases and elements may have used any of our builds. Put on one zero, their energies agreed within 0.13 meV per atom in nine of ten, but about one magnetic run in fifty ended in another state."}, "notes": ["A learned potential took the relaxation's first steps, and DFT finished it. No distortion of lower symmetry was looked for, except any that an order of spins or orbitals brings, so the crystal may be unstable against one.", "The hull is built from a list of measured and predicted phases of these elements, in the same method. Most of those were relaxed by a learned potential and then loosely by DFT, which in a few left the potential's cell as it was.", "In our tests the cohesive energies of 22 transition metals missed by 0.4 eV per atom on average, and a compound carries its elements' errors in proportion.", "A label such as F1 counts that element's sites, in the structure's order.", "The formation energy is relative to bcc Rb, fcc Ca, hcp Sc (ferromagnetic in r²SCAN, unlike the real metal; the moments lower that metal by about 40 meV per Sc atom) and F₂ molecules.", "Our list of phases has no other structure of this formula, so none was compared.", "The gap of a halide in r²SCAN is typically 25 to 35% too narrow, by our tests."], "values": {"formation_energy_eV_per_atom": -3.942, "energy_above_hull_meV_per_atom": 73, "cohesive_energy_eV_per_atom": 5.29, "band_gap_eV": 6.85, "gap_is_direct": false, "least_direct_gap_eV": 6.88, "density_g_per_cm3": 2.77, "volume_Å3_per_atom": 18.96, "magnetic_order": "none", "dimensions_of_bonding": 3, "is_polar": false, "nearest_neighbours_Å": {"Sc–F": 2.0, "Ca–F": 2.21, "Rb–F": 2.78}, "neighbours": {"Rb": "5 F (1 at 2.78 and 4 at 3.35 Å) [RbF₅ square pyramid; 6 more F at 3.82 to 3.93 Å]", "Ca": "6 F (2 at 2.21 and 4 at 2.26 Å) [CaF₆ octahedron, angles 84 to 96°]", "Sc": "6 F (4 at 2.00 and 2 at 2.02 Å) [ScF₆ octahedron]", "F1": "2 Ca at 2.21 Å (123° apart) and 1 Rb at 2.78 Å", "F2": "2 Sc at 2.02 Å (153° apart)", "F3": "1 Sc at 2.00 Å, 1 Ca at 2.26 Å and 1 Rb at 3.35 Å"}, "shortest_distances_of_other_pairs_Å": {"Ca–Ca": 3.89, "Ca–Sc": 3.93, "Sc–Sc": 3.93}, "lowest_mixture_of_other_formulas": [{"formula": "RbSc2F7", "space_group": "Cmmm", "share_of_atoms": 0.37, "formation_energy_eV_per_atom": -4.064, "structure_is_by_analogy": true}, {"formula": "CaF2", "space_group": "Fm-3m", "share_of_atoms": 0.333, "formation_energy_eV_per_atom": -4.245, "structure_is_from": "the Materials Project"}, {"formula": "Rb2ScF5", "space_group": "C2/m", "share_of_atoms": 0.296, "formation_energy_eV_per_atom": -3.697, "structure_is_by_analogy": true}], "energy_above_that_mixture_meV_per_atom": 73}, "structure": {"cell": {"a": 7.771, "b": 7.867, "c": 11.168}, "sites": [["Rb", "4e", 0, 0.25, 0.5934], ["Ca", "4c", 0.25, 0.25, 0.25], ["Sc", "4a", 0, 0, 0], ["F", "4e", 0, 0.25, 0.3444], ["F", "4e", 0, 0.25, 0.9575], ["F", "16j", 0.1845, 0.0377, 0.122]], "relaxed_in": "r²SCAN", "before_relaxation": {"source": "a calculated one from the Alexandria database", "space_group": "Imma", "cell": {"a": 7.888, "b": 7.96, "c": 11.253}, "sites": [["Rb", "4e", 0, 0.25, 0.5965], ["Ca", "4c", 0.25, 0.25, 0.25], ["Sc", "4a", 0, 0, 0], ["F", "4e", 0, 0.25, 0.345], ["F", "4e", 0, 0.25, 0.9579], ["F", "16j", 0.1831, 0.0371, 0.1227]]}}, "notes_on_the_results": {"notes": ["Through its 6 F, Ca shares corners with 2 Ca (Ca–F–Ca 123°) and 4 Sc. Through its 6 F, Sc shares corners with 4 Ca and 2 Sc (Sc–F–Sc 153°). That count leaves out Rb.", "No moments survive from a start with parallel spins.", "The band gap is indirect, from the zone-boundary point k = (0, 0, 1) to Γ. The least direct gap lies at Γ. Here k is in the reciprocal axes of the conventional cell."]}, "run_times": {"relaxation_and_ground_state": ["The learned potential PET-MAD, first guess at the structure, which DFT may not use (18 atoms): 8 s on 4 vCPUs (AMD EPYC).", "r²SCAN single point, 2 runs (18 atoms): 16 s (3×3×3 k-mesh, spin-polarised) and 23 s (5×5×5 k-mesh) on 4 vCPUs (Intel Xeon).", "r²SCAN relaxation (18 atoms, 3×3×3 k-mesh, 6 steps): 19 s on 4 vCPUs (Intel Xeon).", "r²SCAN single point with band energies (18 atoms, 3×3×3 k-mesh, bands at 55 k-points): 12 s on 16 vCPUs (Intel Xeon).", "r²SCAN single point with band energies (18 atoms, 3×3×3 k-mesh, bands at 8 k-points): 14 s on 4 vCPUs (Intel Xeon).", "Together these used 8.5 vCPU-minutes."]}}